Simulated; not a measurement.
{"formula": "Tl2U2S5", "space_group": "Cmce", "property": "Bader charges", "method": {"name": "r²SCAN+rVV10, with Bader's analysis of the density", "program": "our DFT code", "known_error": "In our tests on over 100 crystals, our DFT code's and VASP's mean charges of an element differed by 0.01 e in the median, and by about 0.3 e at most, in perchlorates, where our DFT code's match a calculation with all the electrons."}, "notes": ["A Bader charge is not an oxidation state: in a salt it's usually smaller, and in an alloy it also counts how the atoms share the space.", "Our own script averages the atoms' charges, and gives any maximum of the density on a bond between two like atoms of a non-metal or metalloid to those atoms.", "The values leave out spin–orbit coupling.", "The remaining notes are on the crystal's structure and ground state.", "A partly filled 5f shell has several states in r²SCAN, and a calculation can end in one that is up to 0.1 eV per atom above the lowest, with another gap and another ranking of the magnetic orders.", "The ground state's moments on uranium are the spins alone, without the orbital moments that spin–orbit coupling brings. The real moments on uranium, and their order, may be quite different, or they may vanish.", "r²SCAN puts the filled 5f levels of uranium too high and the empty ones too low, so the real gap may be much wider than r²SCAN's.", "With spin–orbit coupling a gap in r²SCAN+rVV10 is usually too narrow, so it needn't be nearer the real one than the gap without.", "r²SCAN+rVV10 can choose the wrong magnetic order, or give one to a crystal that really has none."], "caution": "The crystal's structure or ground state is in some doubt; see the notes after the results.", "structure": {"cell": {"a": 15.455, "b": 7.621, "c": 7.622}, "sites": [["Tl", "8d", 0.203, 0, 0], ["U", "8f", 0, 0.1622, 0.3377], ["S", "4a", 0, 0, 0], ["S", "16g", 0.1107, 0.1455, 0.6452]], "relaxed_in": "r²SCAN+rVV10", "starting_structure": "a calculated one from the Alexandria database"}, "values": {"mean_charges_e": {"Tl": 0.63, "U": 2.07, "S": -1.08}, "mean_basin_volumes_Å3": {"Tl": 30.2, "U": 18.7, "S": 25.3}}, "ground_state": {"method": "r²SCAN+rVV10", "program": "our DFT code", "energy_above_hull_meV_per_atom": 18, "magnetic_order": "antiferromagnetic"}, "notes_on_the_results": {"notes": ["The remaining notes are on the crystal's structure and ground state.", "The ground state's band edges weren't searched for again with spin–orbit coupling, so its gap with that may be too wide."]}, "run_times": {"this_property": ["Our DFT code, r²SCAN+rVV10 single point with Bader charges (36 atoms, 60 k-points, spin-polarised): 29 min on 16 vCPUs (AMD EPYC)."]}}